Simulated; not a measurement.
{"formula": "C20H22CuO4", "space_group": "P-1", "property": "refractive index and optical absorption", "method": {"name": "r²SCAN+rVV10 by independent particles, moved to HSE06's gap, without excitons, local fields, phonons or spin–orbit coupling", "program": "dft", "known_error": "We have no test on magnets, and in our tests on 54 other crystals with direct gaps over 1.2 eV, it missed the refractive index measured below the gap by 3% on average."}, "notes": ["In a magnet one shift for all transitions is crude, and those within an ion's own shell, which colour many such crystals, are missing. Local fields, which are strong in a molecule or a molecular ion, would lower the index most along its bonds, and can halve the birefringence, though they hardly changed a carbonate's.", "The onsets share the error of HSE06's gap. In our tests on nine magnetic oxides of copper, HSE06's gap was always wider than the measured one, by 1.4 eV on average.", "Coordinates of k are in the reciprocal axes of the conventional cell.", "The remaining notes are on the crystal's structure and ground state.", "r²SCAN binds monovalent Cu in oxides too weakly against divalent Cu and the metal, by about 0.1 eV for each Cu atom in our test against measurement. So it makes Cu₂O unstable against CuO and Cu, though the real one is stable.", "Without a U, the gap in r²SCAN+rVV10 of a compound with moments on an open d shell can be several times too narrow.", "r²SCAN+rVV10 can choose the wrong magnetic order, or give one to a crystal that really has none."], "caution": "The crystal's structure or ground state is in some doubt; see the notes after the results.", "structure": {"cell": {"a": 4.944, "b": 6.943, "c": 13.443, "alpha": 77.75, "beta": 85.51, "gamma": 69.62}, "sites": [["Cu", "1a", 0, 0, 0], ["H", "2i", 0.1042, 0.1134, 0.6183], ["H", "2i", 0.08, 0.6071, 0.2728], ["H", "2i", 0.1746, 0.5304, 0.836], ["H", "2i", 0.0772, 0.5096, 0.4062], ["H", "2i", 0.2039, 0.8076, 0.7073], ["H", "2i", 0.196, 0.4877, 0.0501], ["H", "2i", 0.2283, 0.711, 0.5267], ["H", "2i", 0.2679, 0.9558, 0.4729], ["H", "2i", 0.4033, 0.5049, 0.3429], ["H", "2i", 0.4094, 0.2795, 0.7412], ["H", "2i", 0.4727, 0.2789, 0.5527], ["C", "2i", -0.0056, 0.1617, 0.2482], ["C", "2i", 0.0114, 0.3261, 0.1714], ["C", "2i", 0.1257, 0.815, 0.3656], ["C", "2i", 0.1738, 0.5969, 0.3452], ["C", "2i", 0.1978, 0.9611, 0.2746], ["C", "2i", 0.2283, 0.3379, 0.101], ["C", "2i", 0.2969, 0.8006, 0.4587], ["C", "2i", 0.4031, 0.0319, 0.857], ["C", "2i", 0.4623, 0.8816, 0.2274], ["C", "2i", 0.5129, 0.8179, 0.9166], ["O", "2i", 0.1565, 0.147, 0.8868], ["O", "2i", 0.3499, 0.7748, 0.9913]], "relaxed_in": "r²SCAN+rVV10", "starting_structure": "a measured one from the Crystallography Open Database"}, "values": {"refractive_index_at_long_wavelengths": 1.83, "electronic_permittivity": 3.35, "refractive_index_at_589_nm": 1.92, "refractive_index_at_589_nm_by_polarisation": {"at 42° from c": 1.54, "at 41° from b": 1.91, "at 41° from a": 2.23}, "birefringence_at_long_wavelengths": 0.559, "birefringence_at_589_nm": 0.69, "abbe_number": 11, "onset_of_direct_absorption_at_1_per_μm_eV": 3.43, "onset_above_band_gap_eV": 0.46, "onset_of_direct_absorption_at_10_per_μm_eV": 3.52, "direct_absorption_at_589_nm_per_μm": 0, "efficiency_of_an_ideal_solar_cell_0.5_μm_thick_by_direct_absorption_percent": 1.5}, "ground_state": {"method": "r²SCAN+rVV10", "program": "dft", "energy_above_hull_meV_per_atom": 184, "magnetic_order": "ferromagnetic", "kind_of_order_is_decided_in_this_method": false}, "notes_on_the_results": {"notes": ["Every transition is moved up by 1.16 eV, which makes the least direct gap 3.05 eV, as in HSE06. The band gap in HSE06 is 2.97 eV, and without a phonon or the flip of a spin nothing is absorbed between the two.", "The transition across r²SCAN+rVV10's least direct gap, at a point near k = (0.39, 0.22, 0.42), is forbidden or nearly so: its Kane energy 2|p|²/m is under 0.01 eV. The first transition at that point whose mean Kane energy is 1 eV or more lies 0.52 eV higher.", "Direct absorption that is under 1 per μm, but can still matter in a thick piece, begins at the least direct gap of 3.05 eV.", "Some polarisation reaches 1 per μm at 3.42 eV, and at 3.83 eV all of them do, a spread of 0.41 eV. The first polarisation lies at 26° from a and the last at 39° from c, 81° apart.", "Up to 10 eV, the mean ε₂, smoothed by 0.1 eV, has peaks of 4.6 at 4.0 eV, 4.2 at 5.2 eV and 1.0 at 8.4 eV.", "Sunlight (AM1.5G) offers 2.0 mA/cm² above the band gap of 2.97 eV, of which a film 500 nm thick on a mirror, with no reflection at its front, absorbs 0.6 by direct transitions. With only the radiative loss of a perfect absorber with that gap, a film's efficiency would be 1.5%.", "The remaining notes are on the crystal's structure and ground state.", "Its volume ends 8% smaller than in the measured structure from which it began. The calculation leaves out thermal and zero-point expansion.", "The magnetic order is undecided, since the lowest states are too close to rank with confidence."]}, "run_times": {"this_property": ["HSE06 single point with band energies (47 atoms, 24 k-points, bands at 6 k-points, spin-polarised): 51 s on 32 vCPUs (AMD EPYC).", "r²SCAN+rVV10 single point with independent-particle optics (47 atoms, 112 k-points, 56-point k-mesh for the optics, 181 bands, k·p interpolation between the k-points, spin-polarised): 85 s on 16 vCPUs (AMD EPYC).", "r²SCAN+rVV10 single point with independent-particle optics (47 atoms, 112 k-points, 1 k-point for the optics, 60 empty bands, spin-polarised): 66 s on 16 vCPUs (AMD EPYC).", "Together these used 67 vCPU-minutes."]}}